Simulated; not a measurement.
{"formula": "C2H8AgAsF6N2", "space_group": "Pnma", "property": "Bader charges", "method": {"name": "r²SCAN+rVV10, with Bader's analysis of the density", "program": "our DFT code", "known_error": "In our tests on over 100 crystals, our DFT code's and VASP's mean charges of an element differed by 0.01 e in the median, and by about 0.3 e at most, in perchlorates, where our DFT code's match a calculation with all the electrons."}, "notes": ["Sites are numbered by element in the order of the structure's list, and are given only where an element's atoms differ by 0.05 e or more.", "A Bader charge is not an oxidation state: in a salt it's usually smaller, and in an alloy it also counts how the atoms share the space.", "Our own script averages the atoms' charges, and gives any maximum of the density on a bond between two like atoms of a non-metal or metalloid to those atoms.", "The remaining notes are on the crystal's structure and ground state.", "r²SCAN+rVV10 puts Cu's and Ag's filled d levels too high, so such a compound's gap is typically 0.6 to 1.1 eV too narrow, and can close."], "structure": {"cell": {"a": 9.946, "b": 10.527, "c": 7.768}, "sites": [["Ag", "4c", 0.16, 0.25, 0.0952], ["C", "8d", 0.0717, 0.5212, 0.9843], ["As", "4c", 0.0214, 0.25, 0.5477], ["N", "8d", 0.164, 0.0469, 0.1005], ["H", "8d", 0.0796, 0.6242, 0.0034], ["H", "8d", 0.1004, 0.5001, 0.8515], ["H", "8d", 0.1447, 0.019, 0.2234], ["H", "8d", 0.2595, 0.0189, 0.0739], ["F", "4c", 0.1012, 0.25, 0.7465], ["F", "4c", 0.4422, 0.25, 0.1524], ["F", "8d", 0.089, 0.6329, 0.3809], ["F", "8d", 0.1318, 0.1331, 0.4749]], "relaxed_in": "r²SCAN+rVV10", "starting_structure": "a measured one from the Crystallography Open Database"}, "values": {"mean_charges_e": {"Ag": 0.59, "C": 0.35, "As": 3.26, "N": -1.09, "H": 0.24, "F": -0.71}, "charges_of_unlike_sites_e": {"H1": 0.03, "H2": 0.03, "H3": 0.44, "H4": 0.44}, "mean_basin_volumes_Å3": {"Ag": 22.4, "C": 7.5, "As": 5.0, "N": 12.6, "H": 5.1, "F": 15.3}}, "ground_state": {"method": "r²SCAN+rVV10", "program": "our DFT code", "energy_above_hull_meV_per_atom": 149, "magnetic_order": "none"}, "notes_on_the_results": {"notes": ["The remaining notes are on the crystal's structure and ground state.", "Its volume ends 6% smaller than in the measured structure from which it began. The calculation leaves out thermal and zero-point expansion."]}, "run_times": {"this_property": ["Our DFT code, r²SCAN+rVV10 single point with Bader charges (80 atoms, 54 k-points): 53 s on 16 vCPUs (AMD EPYC)."]}}